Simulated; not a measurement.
{"formula": "C11H9N3O", "space_group": "P-1", "property": "band gap", "method": {"name": "HSE06, without phonons or spin–orbit coupling, but for the values that name the coupling", "program": "dft", "known_error": ""}, "notes": ["HSE06's band edges were sought on its k-mesh, at points where the ground state's bands lie at or near their edges, and where its own levels pointed to a narrower gap. So a place that symmetry doesn't fix is usually taken from those bands, and is only rough.", "Coordinates of k are in the reciprocal axes of the conventional cell."], "structure": {"cell": {"a": 5.904, "b": 7.342, "c": 10.957, "alpha": 82.64, "beta": 85.72, "gamma": 68.16}, "sites": [["C", "2i", 0.0065, 0.1309, 0.1526], ["C", "2i", 0.0098, 0.6119, 0.1827], ["C", "2i", 0.0732, 0.815, 0.7302], ["C", "2i", 0.097, 0.176, 0.3548], ["C", "2i", 0.1898, 0.7219, 0.4677], ["C", "2i", 0.1959, 0.6647, 0.341], ["C", "2i", 0.2297, 0.5601, 0.115], ["C", "2i", 0.2525, 0.0661, 0.1187], ["C", "2i", 0.3454, 0.1096, 0.3212], ["C", "2i", 0.4215, 0.0548, 0.2042], ["C", "2i", 0.4152, 0.6145, 0.2728], ["H", "2i", 0.1276, 0.8579, 0.9133], ["H", "2i", 0.1544, 0.3899, 0.8549], ["H", "2i", 0.1658, 0.2408, 0.5233], ["H", "2i", 0.2647, 0.7638, 0.7052], ["H", "2i", 0.244, 0.5168, 0.0228], ["H", "2i", 0.312, 0.0226, 0.0273], ["H", "2i", 0.3848, 0.9995, 0.8187], ["H", "2i", 0.4233, 0.3824, 0.6878], ["H", "2i", 0.4767, 0.1025, 0.3873], ["O", "2i", 0.3735, 0.7273, 0.5102], ["N", "2i", -0.0077, 0.6642, 0.296], ["N", "2i", 0.0319, 0.2335, 0.4733], ["N", "2i", 0.4329, 0.5621, 0.1595]], "relaxed_in": "r²SCAN+rVV10", "starting_structure": "a measured one from the Crystallography Open Database"}, "values": {"band_gap_eV": 3.49, "gap_type": "indirect", "valence_top_at": "zone-boundary point k = (0, 0.5, 0)", "conduction_bottom_at": "near k = (0.29, 0.61, −0.24)", "least_direct_gap_eV": 3.53, "least_direct_gap_at": "zone-boundary point k = (0, 0.5, 0)", "band_gap_with_spin_orbit_eV": 3.49}, "ground_state": {"method": "r²SCAN+rVV10", "program": "dft", "energy_above_hull_meV_per_atom": 221, "band_gap_eV": 2.7, "magnetic_order": "none"}, "notes_on_the_results": {"notes": ["Spin–orbit coupling doesn't change the gap in r²SCAN on this structure, and so is taken not to change HSE06's."]}, "run_times": {"this_property": ["HSE06 single point with band energies (48 atoms, 24 k-points, bands at 5 k-points): 16 s on 32 vCPUs (AMD EPYC).", "r²SCAN single point, 2 runs (48 atoms): 6 s (24 k-points) and 17 s (105 k-points) on 16 vCPUs (AMD EPYC).", "r²SCAN single point with band energies, 2 runs (48 atoms, 24 k-points): 11 s (bands at 38 k-points) and 17 s (bands at 87 k-points) on 16 vCPUs (AMD EPYC).", "r²SCAN+SOC single point with band energies (48 atoms, 24 k-points, with a search for the band edges over many further k-points): 20 s on 16 vCPUs (AMD EPYC).", "Together these used 27 vCPU-minutes.", "Of these, the runs added for a study of the band edges with spin–orbit coupling (methods run: r²SCAN, r²SCAN+SOC) used 19 vCPU-minutes.", "A calculation may also rest on runs that weren't added for it."]}}